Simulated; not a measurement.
{"formula": "Ag2SnTe2S", "space_group": "Cmc2_1", "property": "dielectric response", "method": {"name": "r²SCAN perturbation theory for the field, and r²SCAN+rVV10 finite displacements for the vibrations, at 0 K", "program": "dft", "known_error": "In our tests against measurements, in r²SCAN, electronic permittivities were typically 5% off (81 crystals)."}, "notes": ["The values leave out spin–orbit coupling.", "The remaining notes are on the crystal's structure and ground state.", "r²SCAN+rVV10 puts Cu's and Ag's filled d levels too high, so such a compound's gap is typically 0.6 to 1.1 eV too narrow, and can close."], "caution": "Some of these results are doubtful; see the notes after them.", "structure": {"cell": {"a": 13.343, "b": 7.507, "c": 7.085}, "sites": [["Ag", "8b", 0.1448, 0.1743, 0], ["Sn", "4a", 0, 0.3425, 0.4975], ["Te", "8b", 0.1694, 0.1762, 0.6142], ["S", "4a", 0, 0.3503, 0.1368]], "relaxed_in": "r²SCAN+rVV10", "starting_structure": "a calculated one from the Alexandria database"}, "values": {"static_permittivity": null, "electronic_permittivity": null, "ionic_permittivity": null, "refractive_index": null, "principal_refractive_indices": null, "birefringence": null, "reflectance_below_the_gap": null, "electronic_polarisability_Å3_per_formula_unit": null, "static_permittivity_tensor": null, "electronic_permittivity_tensor": null, "born_charges_e": null, "infrared_active_frequencies_cm-1": null, "permittivity_that_each_adds": null, "other_optical_frequencies_cm-1": null, "highest_polar_longitudinal_frequency_cm-1": null}, "ground_state": {"method": "r²SCAN+rVV10", "program": "dft", "energy_above_hull_meV_per_atom": 72, "magnetic_order": "none"}, "notes_on_the_results": {"notes": ["The numbers that follow are only as calculated, and are too unsure to count as results. In r²SCAN+rVV10 the least direct gap is only 0.26 eV, under our limit of 0.3 eV, below which the response to a field may not be converged.", "Electronic permittivity ε∞, with the ions held: 11.02 along a, 11.66 along b and 12.54 along c, with a mean of 11.74. Well below the gap and above the vibrations, the mean gives a refractive index of 3.426, and the birefringence is 0.221. The least direct gap is only 0.26 eV in r²SCAN, whose gaps are usually too narrow, so the electronic permittivity and the figures that follow from it may be too large. In our tests r²SCAN's ε∞ was 7% above measurement in GaAs, but 29% in Cu₂O, whose band edge has d states.", "Born charges in e, as means over directions: Ag +1.10 (principal values +0.89, +1.18 and +1.25), Sn +3.20, Te −1.38 (principal values −2.01, −1.11 and −1.03), S −2.64 (principal values −4.99, −1.48 and −1.45). For a shift and a field along c they are +1.08, +3.49, −1.04 and −3.57.", "Static permittivity, with the ions free and the cell held: 13.3 along a, 14.6 along b and 16.1 along c, with a mean of 14.7. Of the 2.91 that the ions add to the mean permittivity, 0.46 comes from the vibration at 202 cm⁻¹ (kinetic energy 47% Sn, 27% S and 22% Te), 0.45 from that at 286 cm⁻¹ (84% S and 15% Sn) and 0.39 from that at 277 cm⁻¹ (87% S and 12% Sn). The lowest vibration that adds 0.1 or more is at 38 cm⁻¹ (65% Ag, 17% Te and 13% Sn), and adds 0.12. The polar vibrations' mean frequency, weighted by what each adds and taken over inverse squares, is 116 cm⁻¹. That leaves out those under 38 cm⁻¹, which together add only 0.07.", "Optical vibrations at Γ, without the longitudinal shift, run from 22 to 286 cm⁻¹, and number 33. The lowest optical vibration's kinetic energy is 61% Ag and 31% Te, and the highest one's 84% S and 15% Sn. With the field that a long polar wave brings, the highest frequency in any direction is 303 cm⁻¹."]}, "run_times": {"this_property": ["r²SCAN+rVV10 finite-difference Γ-point phonons with their ground state (12 atoms, 120 k-points): 5.2 min on 16 vCPUs (AMD EPYC).", "r²SCAN DFPT permittivity and Born charges with their ground state (12 atoms, 120 k-points, further k-points of its own for the field's response): 3.5 min on 16 vCPUs (AMD EPYC).", "Together these used 2.3 vCPU-hours."]}}